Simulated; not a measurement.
{"formula": "Ba4BiSn3O12", "space_group": "Im-3m", "property": "Mössbauer parameters", "of": {"nucleus": "119Sn"}, "method": {"name": "r²SCAN", "program": "dft", "known_error": "In our tests its isomer shifts missed 27 measured ones by 0.12 mm/s on average, and its splittings were typically a quarter off, and too large for tin(II)."}, "notes": ["The parameters are for atoms at rest. Velocities are for the γ ray of 23.87 keV. The splitting has the sign of eQVzz, for the excited level's tabulated quadrupole moment Q of −132 mb (Stone, IAEA, INDC(NDS)-0833, 2021).", "The isomer shift is against CaSnO₃ or SnO₂, from the density at the nucleus by a straight line that is fitted to the measured shifts of 27 sites. How well it ranks similar crystals hasn't been tested.", "Spin–orbit coupling is left out, which can move the gradients at and beside Bi and Sn. In our tests it moved some heavy elements' by next to nothing, and Bi's in Bi₂Se₃ by over half."], "caution": "The crystal's structure or ground state is in some doubt; see the notes after the results.", "structure": {"cell": {"a": 8.395}, "sites": [["Ba", "8c", 0.25, 0.25, 0.25], ["Bi", "2a", 0, 0, 0], ["Sn", "6b", 0, 0.5, 0.5], ["O", "12d", 0.25, 0, 0.5], ["O", "12e", 0.2578, 0, 0]], "relaxed_in": "r²SCAN", "starting_structure": "a calculated one from the Alexandria database"}, "values": {"sites": {"Sn": {"isomer_shift_mm_per_s": 0.27, "quadrupole_splitting_mm_per_s": 0.39, "Vzz_1e21_V_per_m2": -4.71, "asymmetry": 0, "Vzz_axis": "along ⟨100⟩ (towards a neighbouring O)"}}}, "ground_state": {"method": "r²SCAN", "program": "dft", "energy_above_hull_meV_per_atom": 27, "magnetic_order": "none"}, "notes_on_the_results": {"notes": ["By Löwdin's projections, Sn's valence shell holds 0.80 s and 1.50 p electrons, of which the p orbital along the axis of Vzz holds 0.50 electrons, and the two across it 0.50 each on average. These counts move charge from anions to cations, so they compare only between sites with like neighbours, and to about 0.03 electron. In our tests an imbalance of under 0.2 electron followed the gradient poorly. In a few test crystals an s electron was worth about +3.6 mm/s of shift, and a p electron −0.4.", "The remaining notes are on the crystal's structure and ground state.", "The ground state's Fermi level lies about 0.8 eV below a gap of about 2.0 eV, with 1 hole between them for every 20 atoms.", "By the formula's charges, its Bi has a partly filled s shell, so in the real crystal those ions may split into two valences and open a gap. In our tests BaBiO₃, SrBiO₃ and BiO₂ were metals with one Bi site, but had gaps in lower forms with two."]}, "run_times": {"this_property": ["r²SCAN single point with electric field gradients (20 atoms, 9×9×9 k-mesh): 9 s on 16 vCPUs (AMD EPYC).", "r²SCAN single point with electric field gradients (20 atoms, 7×7×7 k-mesh): 17 s on 4 vCPUs (AMD EPYC).", "r²SCAN single point (20 atoms, 7×7×7 k-mesh): 27 s on 4 vCPUs (AMD EPYC).", "Together these used 5.3 vCPU-minutes."]}}